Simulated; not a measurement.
{"material": "ZrO2 with Sn on 12.5% of the cation sites, stress-free", "wanted": "its permittivity, stiffness and piezoelectric constants", "series": ["ZrO2 with 4 X on cation sites, in a cell of 32 formula units, stress-free: the element X changes", "Fluorite oxides with 4 Sn on cation sites, in a cell of 32 formula units, stress-free: the host changes", "ZrO2 with n Sn on cation sites, in a cell of 32 formula units, stress-free: the number n changes"], "method": "Plane-wave PAW DFT in our DFT code, at 0 K, in a neutral periodic cell of 32 formula units, Zr28Sn4O64, with a smooth cutoff centred at 570 eV (510 in HSE06). Structures were searched with the learned potential PET-MAD, and relaxed on the forces of r²SCAN+rVV10. The cations are in one fixed quasi-random arrangement. The search for the tetragonal phase leans against forms in which Hf and Zr lose their eighth bond, so such a form can lie lower. The cell's edges are relaxed and its angles held, but for the monoclinic one. Values in r²SCAN, PBEsol, LDA and HSE06 are each relaxed again in that functional, on its own lattice. Gaps are between the last filled and the first empty level on four k-points that include Γ, after a search for lower electronic states. Optical permittivities and Born charges are by perturbation theory, on k-points that our DFT code refines. The ions' harmonic response, the stiffness and the Berry phases are by finite differences on the k-point (¼, ¼, ¼), and in HSE06 on those four points.", "definitions": "Permittivities are relative and at fixed strain, stiffnesses are at fixed field, and piezoelectric constants are the proper ones. All are those of one domain, with no part from moving walls, hopping defects or a change of phase. Axes 1, 2 and 3 are x, y and z, which lie along or near each cell's a, b and c. In the polar phase a is the long axis, and c points along the polarisation as counted from the fluorite structure. The tetragonal phase has a cell like the fluorite's, and its fourfold axis is that of its largest shift, which is usually a. d33f is along c, with the plane across it clamped. A mean is a third of the trace. The effective polar frequency is that at which one vibration with all the Born charges' strength would give the ions' part of the permittivity. The shifts are means along axis 3, for a field or a strain along it, and linearity is tested only there. Coordinations are Hoppe's effective ones.", "known_errors": ["Mean errors of r²SCAN+rVV10 against measurements at room temperature, with marks that were set beforehand: monoclinic and polar fluorites' static permittivity, 17% on 4 values (mark 25%); bulk yttria-stabilised zirconia's static permittivity, 21% on 4 values (mark 20%) and 44% on 1 change with doping, which misses; doped tetragonal and cubic films' static permittivity, 41% on 6 values (mark 25%), which misses; yttria-stabilised zirconia's optical permittivity, 9% on 1 value (mark 10%).", "For HfO2 and its alloys alone, the sizes were off by these amounts: static permittivity −31 to +145% (8 values).", "For ZrO2 and its alloys alone, the sizes were off by these amounts: static permittivity −11 to +27% (6 values); optical permittivity +9% (1 value).", "Laboratories differ by up to about half on these permittivities. Stiffnesses, piezoelectric constants, strained films and uncompensated vacancies weren't checked against measurements.", "Against denser k-meshes, in one or two doped cells, the semilocal permittivities, stiffnesses and e33 moved by 0.2% at most, and the shears' e by under 2%, but the one k-point splits tetragonal HfO2's two equal principal values by up to 6%.", "In 16 polar cells VASP, along our DFT code's patterns of shifts, differed on average by 2.9% in the ions' part of ε33, 3.7% in e33 and 0.6% in C33.", "In 3 doped hafnias, the standard deviation between two or three quasi-random arrangements was 0 to 2% in the monoclinic phase's mean static permittivity, 1 to 5% in the polar one's, 18 to 39% in the tetragonal one's and 7 to 43% in e33.", "In 5 doped zirconias, the standard deviation between two or three quasi-random arrangements was 0 to 1% in the monoclinic phase's mean static permittivity, 1 to 10% in the polar one's, 2 to 7% in the tetragonal one's and 3 to 32% in e33."], "doubts": ["Some of these results are doubtful; see the notes after them."], "phases": {"polar orthorhombic (Pca2₁)": {"mean_static_permittivity": {"r²SCAN+rVV10": 25.2, "r²SCAN": 25.9, "PBEsol": 26.4, "LDA": 24.3, "HSE06": 24.9}, "static_permittivity_11_22_33": {"r²SCAN+rVV10": [20.1, 26.3, 29.2], "r²SCAN": [20.0, 27.2, 30.5], "PBEsol": [21.4, 28.2, 29.6], "LDA": [20.4, 25.8, 26.6], "HSE06": [19.2, 26.2, 29.2]}, "mean_optical_permittivity": {"r²SCAN+rVV10": 4.99, "r²SCAN": 4.95, "PBEsol": 5.47, "LDA": 5.45, "HSE06": 4.6}, "e33_C_per_m2": {"r²SCAN+rVV10": -2.62, "r²SCAN": -2.47, "PBEsol": -2.32, "LDA": -2.24, "HSE06": -2.27}, "e31_C_per_m2": {"r²SCAN+rVV10": -3.44, "r²SCAN": -3.81, "PBEsol": -3.02, "LDA": -2.15, "HSE06": -3.67}, "e32_C_per_m2": {"r²SCAN+rVV10": -2.5, "r²SCAN": -2.54, "PBEsol": -2.25, "LDA": -1.97, "HSE06": -2.34}, "e15_C_per_m2": {"r²SCAN+rVV10": -0.44, "r²SCAN": -0.5, "PBEsol": -0.4, "LDA": -0.28, "HSE06": -0.53}, "e24_C_per_m2": {"r²SCAN+rVV10": 0.47, "r²SCAN": 0.52, "PBEsol": 0.53, "LDA": 0.59, "HSE06": 0.48}, "d33_pm_per_V": {"r²SCAN+rVV10": -5.3, "r²SCAN": -4.7, "PBEsol": -4.4, "LDA": -4.4, "HSE06": -4.1}, "d31_pm_per_V": {"r²SCAN+rVV10": -11.2, "r²SCAN": -15.5, "PBEsol": -9.1, "LDA": -4.1, "HSE06": -15.8}, "d32_pm_per_V": {"r²SCAN+rVV10": -2.3, "r²SCAN": -2.2, "PBEsol": -2.2, "LDA": -2.2, "HSE06": -1.6}, "d15_pm_per_V": {"r²SCAN+rVV10": -6.0, "r²SCAN": -8.2, "PBEsol": -5.8, "LDA": -3.4, "HSE06": -9.6}, "d24_pm_per_V": {"r²SCAN+rVV10": 5.0, "r²SCAN": 6.1, "PBEsol": 6.4, "LDA": 6.7, "HSE06": 5.6}, "d33f_pm_per_V": {"r²SCAN+rVV10": -7.62, "r²SCAN": -7.09, "PBEsol": -6.86, "LDA": -6.26, "HSE06": -6.2}, "C11_C22_C33_GPa": {"r²SCAN+rVV10": [269, 368, 349], "r²SCAN": [225, 362, 351], "PBEsol": [279, 358, 342], "LDA": [346, 382, 361], "HSE06": [215, 375, 365]}, "C23_C13_C12_GPa": {"r²SCAN+rVV10": [106, 53, 101], "r²SCAN": [106, 39, 82], "PBEsol": [110, 67, 109], "LDA": [123, 97, 142], "HSE06": [114, 38, 81]}, "C44_C55_C66_GPa": {"r²SCAN+rVV10": [85, 74, 118], "r²SCAN": [83, 62, 109], "PBEsol": [79, 70, 112], "LDA": [86, 83, 124], "HSE06": [86, 56, 107]}, "Hill_bulk_and_shear_moduli_GPa": {"r²SCAN+rVV10": [164, 101], "r²SCAN": [149, 94], "PBEsol": [170, 96], "LDA": [201, 105], "HSE06": [150, 93]}, "gap_eV": {"r²SCAN+rVV10": 4.21, "r²SCAN": 4.25, "PBEsol": 3.55, "LDA": 3.58, "HSE06": 5.46}, "lattice_constants_A": {"r²SCAN+rVV10": [5.285, 5.051, 5.086], "r²SCAN": [5.318, 5.062, 5.104], "PBEsol": [5.273, 5.046, 5.077], "LDA": [5.222, 5.012, 5.035], "HSE06": [5.315, 5.046, 5.093]}, "what_explains_them_in_r²SCAN+rVV10": {"volume_per_cation_site_A3": 33.94, "density_g_per_cm3": 6.196, "by_element": {"Sn": {"coordination": 6.3, "bond_A": 2.106, "bader_charge_e": 2.59, "mean_born_charge_e": 4.58, "shift_against_O_pm_per_MV_per_cm": 1.01, "shift_against_O_pm_per_percent_of_strain": -2.06}, "Zr": {"coordination": 6.7, "bond_A": 2.144, "bader_charge_e": 2.69, "mean_born_charge_e": 5.34, "shift_against_O_pm_per_MV_per_cm": 1.02, "shift_against_O_pm_per_percent_of_strain": -1.61}, "O": {"coordination": 3.4, "bond_A": 2.139, "bader_charge_e": -1.34, "mean_born_charge_e": -2.62}}, "largest_shear_stress_that_the_held_shape_leaves_GPa": 0.6, "anions'_mean_polar_shift_A": 0.266, "effective_polar_frequency_per_cm": 297, "ions'_part_of_the_permittivity_33": {"linear": 24.3, "between fields of ±1 MV/cm": 24.3}, "with_the_ions_clamped": {"e33_C_per_m2": 0.61, "C33_GPa": 424}, "ions'_part_of_e33_C_per_m2": {"linear": -3.22, "between strains of ±0.5%": -3.22}}}, "tetragonal (P4₂/nmc)": {"mean_static_permittivity": {"r²SCAN+rVV10": 61.5, "r²SCAN": 111.3, "PBEsol": 60.4, "LDA": 48.5}, "static_permittivity's_principal_values": {"r²SCAN+rVV10": [18.1, 63.7, 102.8], "r²SCAN": [17.9, 62.4, 253.8], "PBEsol": [19.8, 73.1, 88.3], "LDA": [24.7, 57.1, 63.7]}, "mean_optical_permittivity": {"r²SCAN+rVV10": 4.99, "r²SCAN": 4.95, "PBEsol": 5.48, "LDA": 5.5}, "Hill_bulk_and_shear_moduli_GPa": {"r²SCAN+rVV10": [164, 62]}, "gap_eV": {"r²SCAN+rVV10": 4.4, "r²SCAN": 4.43, "PBEsol": 3.72, "LDA": 3.71}, "lattice_constants_A": {"r²SCAN+rVV10": [5.249, 5.09, 5.085], "r²SCAN": [5.286, 5.107, 5.094], "PBEsol": [5.226, 5.079, 5.077], "LDA": [5.151, 5.036, 5.039]}, "share_of_Hf_and_Zr_with_eight_bonds_of_those_that_vacancies_allow": {"r²SCAN+rVV10": 0.89, "r²SCAN": 0.71, "PBEsol": 0.96, "LDA": 1.0}, "no_value": {"HSE06": "It relaxed to a structure nearer to the polar phase. It ended 0.14 Å rms from the pure polar phase, with 0 atoms over 0.7 Å from its sites, and 23% of the way to the Pbcn phase."}, "what_explains_them_in_r²SCAN+rVV10": {"volume_per_cation_site_A3": 33.97, "density_g_per_cm3": 6.192, "by_element": {"Sn": {"coordination": 5.5, "bond_A": 2.055, "bader_charge_e": 2.59, "mean_born_charge_e": 4.42, "shift_against_O_pm_per_MV_per_cm": 2.18}, "Zr": {"coordination": 6.4, "bond_A": 2.142, "bader_charge_e": 2.7, "mean_born_charge_e": 5.4, "shift_against_O_pm_per_MV_per_cm": 2.92}, "O": {"coordination": 3.1, "bond_A": 2.132, "bader_charge_e": -1.34, "mean_born_charge_e": -2.64}}, "largest_shear_stress_that_the_held_shape_leaves_GPa": 0.6, "anions'_mean_tetragonal_shift_along_a_b_c_A": [0.31, 0.01, 0.03], "effective_polar_frequency_per_cm": 178, "ions'_part_of_the_permittivity_33": {"linear": 65.8, "between fields of ±1 MV/cm": 66.4}}}, "monoclinic (P2₁/c)": {"mean_static_permittivity": {"r²SCAN+rVV10": 19.3, "r²SCAN": 20.0, "PBEsol": 20.2, "LDA": 19.0, "HSE06": 19.5}, "static_permittivity's_principal_values": {"r²SCAN+rVV10": [15.8, 20.1, 22.0], "r²SCAN": [16.2, 20.6, 23.3], "PBEsol": [16.6, 20.9, 23.0], "LDA": [15.7, 19.7, 21.6], "HSE06": [15.9, 20.0, 22.8]}, "mean_optical_permittivity": {"r²SCAN+rVV10": 4.83, "r²SCAN": 4.8, "PBEsol": 5.27, "LDA": 5.25, "HSE06": 4.47}, "Hill_bulk_and_shear_moduli_GPa": {"r²SCAN+rVV10": [161, 83]}, "gap_eV": {"r²SCAN+rVV10": 3.95, "r²SCAN": 3.97, "PBEsol": 3.33, "LDA": 3.37, "HSE06": 5.13}, "lattice_constants_A": {"r²SCAN+rVV10": [5.31, 5.127, 5.208], "r²SCAN": [5.358, 5.153, 5.193], "PBEsol": [5.313, 5.128, 5.195], "LDA": [5.252, 5.083, 5.169], "HSE06": [5.352, 5.146, 5.164]}, "what_explains_them_in_r²SCAN+rVV10": {"angles_deg": [90.0, 90.0, 98.8], "volume_per_cation_site_A3": 35.03, "density_g_per_cm3": 6.004, "by_element": {"Sn": {"coordination": 6.5, "bond_A": 2.113, "bader_charge_e": 2.6, "mean_born_charge_e": 4.59, "shift_against_O_pm_per_MV_per_cm": 0.55}, "Zr": {"coordination": 6.7, "bond_A": 2.14, "bader_charge_e": 2.68, "mean_born_charge_e": 5.27, "shift_against_O_pm_per_MV_per_cm": 0.57}, "O": {"coordination": 3.4, "bond_A": 2.138, "bader_charge_e": -1.34, "mean_born_charge_e": -2.59}}, "effective_polar_frequency_per_cm": 345, "ions'_part_of_the_permittivity_33": {"linear": 15.1, "between fields of ±1 MV/cm": 15.1}}}}, "changes": {"from": "ZrO2, stress-free", "the polar phase's mean static permittivity": {"r²SCAN+rVV10": 0.2, "r²SCAN": 0.1, "PBEsol": 0.0, "LDA": -0.2, "HSE06": 0.1, "methods_agree_on_the_sign": "too close to tell"}, "the polar phase's e33, in C/m²": {"r²SCAN+rVV10": -0.96, "r²SCAN": -0.99, "PBEsol": -0.76, "LDA": -0.46, "HSE06": -0.86, "methods_agree_on_the_sign": "yes"}, "the polar phase's d33 with its plane clamped, in pm/V": {"r²SCAN+rVV10": -3.19, "r²SCAN": -3.19, "PBEsol": -2.57, "LDA": -1.5, "HSE06": -2.64, "methods_agree_on_the_sign": "yes"}, "the tetragonal phase's mean static permittivity": {"r²SCAN+rVV10": 12.8, "r²SCAN": 54.5, "PBEsol": 8.9, "LDA": 8.3, "methods_agree_on_the_sign": "yes"}, "the monoclinic phase's mean static permittivity": {"r²SCAN+rVV10": -0.5, "r²SCAN": -0.1, "PBEsol": -0.4, "LDA": -0.5, "HSE06": 0.3, "methods_agree_on_the_sign": "no"}}, "r²SCAN+rVV10_structure_of_the_polar_phase": {"cell_A": [[10.57, 0.0, 0.0], [0.0, 10.103, 0.0], [0.0, 0.0, 10.171]], "fractional_positions": {"Sn": "0.9791 0.9936 0.9945; 0.7723 0.4946 0.7440; 0.4771 0.4951 0.4935; 0.5189 0.2571 0.2490", "Zr": "0.9839 0.9912 0.5021; 0.0154 0.7595 0.7512; 0.0164 0.7605 0.2506; 0.9842 0.4904 0.0009; 0.9886 0.4928 0.4984; 0.0166 0.2584 0.7493; 0.0134 0.2557 0.2501; 0.7619 0.9905 0.7494; 0.7653 0.9925 0.2497; 0.7346 0.7547 0.9991; 0.7341 0.7575 0.4987; 0.7664 0.4928 0.2531; 0.7342 0.2597 0.0011; 0.7355 0.2591 0.5040; 0.4867 0.9899 0.9989; 0.4855 0.9941 0.5010; 0.5133 0.7530 0.7480; 0.5161 0.7598 0.2499; 0.4844 0.4897 0.0039; 0.5160 0.2601 0.7536; 0.2665 0.9918 0.7528; 0.2655 0.9928 0.2490; 0.2353 0.7573 0.0022; 0.2351 0.7613 0.5012; 0.2660 0.4917 0.7521; 0.2612 0.4913 0.2495; 0.2346 0.2543 0.0006; 0.2357 0.2570 0.4996", "O": "0.8641 0.8580 0.8747; 0.8842 0.8549 0.6247; 0.8647 0.8560 0.3735; 0.8888 0.8586 0.1228; 0.9326 0.5917 0.8211; 0.8184 0.5909 0.5674; 0.9342 0.5911 0.3204; 0.8164 0.5894 0.0729; 0.8612 0.3588 0.8728; 0.8900 0.3586 0.6236; 0.8638 0.3566 0.3750; 0.8847 0.3554 0.1242; 0.9324 0.0918 0.8191; 0.8165 0.0903 0.5728; 0.9314 0.0907 0.3235; 0.8180 0.0911 0.0709; 0.6137 0.8870 0.8727; 0.6339 0.8905 0.6232; 0.6153 0.8956 0.3738; 0.6379 0.8912 0.1233; 0.6831 0.6541 0.8190; 0.5669 0.6551 0.5678; 0.6834 0.6600 0.3197; 0.5669 0.6578 0.0709; 0.6097 0.3878 0.8840; 0.6445 0.3898 0.6369; 0.6093 0.3934 0.3840; 0.6339 0.3914 0.1328; 0.6816 0.1545 0.8261; 0.5688 0.1592 0.5745; 0.6830 0.1619 0.3216; 0.5682 0.1555 0.0747; 0.3638 0.8544 0.8745; 0.3852 0.8578 0.6247; 0.3655 0.8599 0.3746; 0.3879 0.8554 0.1240; 0.4320 0.5894 0.8243; 0.3180 0.5939 0.5730; 0.4316 0.5932 0.3180; 0.3147 0.5866 0.0711; 0.3624 0.3552 0.8766; 0.3911 0.3611 0.6255; 0.3607 0.3625 0.3778; 0.3860 0.3515 0.1301; 0.4336 0.0897 0.8221; 0.3178 0.0923 0.5739; 0.4317 0.0965 0.3234; 0.3177 0.0874 0.0689; 0.1126 0.8955 0.8811; 0.1347 0.8944 0.6282; 0.1149 0.8948 0.3775; 0.1401 0.8875 0.1294; 0.1822 0.6609 0.8209; 0.0682 0.6600 0.5723; 0.1826 0.6588 0.3240; 0.0672 0.6559 0.0723; 0.1137 0.3934 0.8744; 0.1390 0.3929 0.6237; 0.1128 0.3919 0.3729; 0.1340 0.3886 0.1238; 0.1834 0.1596 0.8201; 0.0665 0.1594 0.5699; 0.1825 0.1594 0.3205; 0.0675 0.1529 0.0709"}}, "notes_on_the_results": {"doubts": ["In r²SCAN the tetragonal cell has distorted with the cell's own period, and only 71% of the Hf and Zr that could have eight bonds keep them. That can halve its permittivity. The other methods are in a less distorted form.", "The methods disagree widely on the tetragonal phase's mean static permittivity: from 48.5 to 111.3."]}, "run_times": ["one phase's search with PET-MAD, and its r²SCAN+rVV10 relaxations in our DFT code, 6 runs (96 atoms): 177 to 697 s each on 8 vCPUs (AMD EPYC).", "r²SCAN+rVV10 relaxations and responses to fields and strains, for 3 phases, in our DFT code (96 atoms): 2,924 s on 16 vCPUs (AMD EPYC).", "the phases relaxed again in r²SCAN, in our DFT code, with steps from PET-MAD (96 atoms): 199 s on 8 vCPUs (AMD EPYC).", "r²SCAN relaxations and responses to fields and strains, for 3 phases, in our DFT code (96 atoms): 1,850 s on 16 vCPUs (AMD EPYC).", "the phases relaxed again in PBEsol, in our DFT code, with steps from PET-MAD (96 atoms): 190 s on 8 vCPUs (AMD EPYC).", "PBEsol relaxations and responses to fields and strains, for 3 phases, in our DFT code (96 atoms): 1,225 s on 16 vCPUs (AMD EPYC).", "the phases relaxed again in LDA, in our DFT code, with steps from PET-MAD (96 atoms): 194 s on 8 vCPUs (AMD EPYC).", "LDA relaxations and responses to fields and strains, for 3 phases, in our DFT code (96 atoms): 1,070 s on 16 vCPUs (AMD EPYC).", "HSE06 relaxations and responses to fields and strains, for 3 phases, in our DFT code (96 atoms): 393 s on one H200."]}